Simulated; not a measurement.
{"formula": "Ba2LaPd9", "space_group": "R-3m", "property": "plasma frequency and Fermi velocity", "method": {"name": "r²SCAN", "program": "The DFT code and BoltzTraP2 26.3.1", "known_error": "In our tests on 28 metals, its plasma frequencies missed the measured ones by 13% in the median and were mostly too high, most of all in the magnets Fe and FeSn, at 1.7 and 2.6 times the measured."}, "notes": ["BoltzTraP2 interpolated the bands from 663 irreducible k-points. The sums over the Fermi surface are at 300 K, without spin–orbit coupling. The plasma frequency is Drude's, unscreened. All electrons are taken to have one mean free path λ, which isn't calculated. Correlations that make electrons heavier are left out."], "structure": {"cell": {"a": 5.464, "c": 27.743}, "sites": [["Ba", "6c", 0, 0, 0.1401], ["La", "3a", 0, 0, 0], ["Pd", "3b", 0, 0, 0.5], ["Pd", "6c", 0, 0, 0.3326], ["Pd", "18h", 0.1664, 0.8336, 0.4141]], "relaxed_in": "r²SCAN", "starting_structure": "a calculated one from the Alexandria database"}, "values": {"plasma_frequency_eV": 2.24, "rms_fermi_velocity_1e5_m_per_s": 2.84, "resistivity_times_mean_free_path_1e-16_ohm_m2": 32.6, "lowest_plasma_frequency_eV": 1.59, "highest_plasma_frequency_eV": 2.5, "resistivity_times_mean_free_path_along_best_axis_1e-16_ohm_m2": 27.5, "resistivity_times_mean_free_path_along_worst_axis_1e-16_ohm_m2": 52.0}, "ground_state": {"method": "r²SCAN", "program": "dft", "energy_above_hull_meV_per_atom": 19, "magnetic_order": "none"}, "notes_on_the_results": {"notes": ["The plasma frequency is 2.50 eV in the ab plane and 1.59 along c, with a root mean square of 2.24. On their own k-mesh, these sums have 0.47 states per eV and atom at the Fermi level.", "The resistivity times λ is 27.5 × 10⁻¹⁶ Ω m² in the ab plane and 52.0 along c, with a harmonic mean of 32.6."]}, "run_times": {"this_property": ["r²SCAN single point with band energies (12 atoms, 196 k-points, bands at 48 k-points): 28 s on 4 vCPUs (AMD EPYC).", "r²SCAN single point with band energies, 6 runs (12 atoms, 196 k-points): from 12 s (bands at 98 k-points) to 33 s (bands at 663 k-points) on 16 vCPUs (AMD EPYC), summing to 2.5 min.", "BoltzTraP2, band interpolation and Boltzmann transport, 4 runs (12 atoms, 7 bands): from 3 s (48 irreducible k-points) to 8 s (663 irreducible k-points) on 4 vCPUs (AMD EPYC), summing to 20 s.", "Together these used 43 vCPU-minutes."]}}